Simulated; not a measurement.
{"formula": "K2SnSe3", "space_group": "P-1", "property": "relaxed structure and formation energy", "method": {"name": "r²SCAN+rVV10", "program": "dft", "known_error": "On compounds with a large volume per atom in our tests, it missed measured formation enthalpies by 0.06 eV per atom and volumes by 1.7% on average. Its competing phases and elements may have used any of our builds. Put on one zero, their energies agreed within 0.13 meV per atom in nine of ten, but about one magnetic run in fifty ended in another state."}, "notes": ["A learned potential took the relaxation's first steps, and DFT finished it. No distortion of lower symmetry was looked for, except any that an order of spins or orbitals brings, so the crystal may be unstable against one.", "The values with spin–orbit coupling rest on a further run, with no atom moved. All the others leave it out.", "The hull is built from a list of measured and predicted phases of these elements, in the same method. Most of those were relaxed by a learned potential and then loosely by DFT, which in a few left the potential's cell as it was.", "A label such as K1 counts that element's sites, in the structure's order.", "The formation energy is relative to bcc K, grey Sn and trigonal Se.", "A real form can lie above another if it is made at high pressure or temperature. DFT can also misrank two forms, as r²SCAN puts rutile above anatase, and hcp Co above bcc.", "The gap in r²SCAN+rVV10 is typically 20 to 30% too narrow, by our tests."], "values": {"formation_energy_eV_per_atom": -1.045, "energy_above_hull_meV_per_atom": 8, "cohesive_energy_eV_per_atom": 3.28, "band_gap_eV": 2.09, "gap_is_direct": true, "least_direct_gap_eV": 2.09, "density_g_per_cm3": 3.69, "volume_Å3_per_atom": 32.51, "magnetic_order": "none", "formation_energy_with_spin_orbit_eV_per_atom": -1.043, "band_gap_with_spin_orbit_eV": 2.04, "least_direct_gap_with_spin_orbit_eV": 2.04, "dimensions_of_bonding": 3, "is_polar": false, "nearest_neighbours_Å": {"Sn–Se": 2.47, "K–Se": 3.28}, "neighbours": {"K1": "6 Se at 3.28 to 3.50 Å [KSe₆ octahedron, angles 75 to 113°; 1 more Se at 4.15 Å]", "K2": "7 Se at 3.37 to 3.87 Å [1 more Se at 4.50 Å]", "Sn": "4 Se at 2.47 to 2.62 Å [SnSe₄ tetrahedron, angles 94 to 121°]", "Se1": "1 Sn at 2.47 Å and 5 K at 3.28 to 3.50 Å", "Se2": "2 Sn at 2.59 and 2.62 Å (86° apart) and 3 K (1 at 3.35, 1 at 3.46 and 1 at 3.87 Å)", "Se3": "1 Sn at 2.48 Å and 5 K at 3.37 to 3.50 Å"}, "shortest_distances_of_other_pairs_Å": {"Sn–Sn": 3.56, "K–Sn": 3.77, "K–K": 3.95}, "lowest_mixture_of_other_formulas": [{"formula": "K4Sn3Se8", "space_group": "Ccce", "share_of_atoms": 0.5, "formation_energy_eV_per_atom": -0.941, "structure_is_from": "the Materials Project"}, {"formula": "K6Sn2Se7", "space_group": "P2_1/c", "share_of_atoms": 0.5, "formation_energy_eV_per_atom": -1.146, "structure_is_from": "the Materials Project"}], "energy_above_that_mixture_meV_per_atom": -1}, "measured": ["Measured: density 3.53 g/cm³ (triclinic, single crystal, calculated from X-ray cell)."], "structure": {"cell": {"a": 6.83, "b": 7.545, "c": 8.573, "alpha": 75.65, "beta": 75.42, "gamma": 67.86}, "sites": [["K", "2i", 0.1094, 0.2087, 0.1071], ["K", "2i", 0.3673, 0.5247, 0.3121], ["Sn", "2i", 0.3464, 0.065, 0.6908], ["Se", "2i", 0.1438, 0.4097, 0.7123], ["Se", "2i", 0.2698, 0.9448, 0.4578], ["Se", "2i", 0.3616, 0.8067, 0.9356]], "relaxed_in": "r²SCAN+rVV10", "before_relaxation": {"source": "a calculated one from the Materials Project", "space_group": "P-1", "cell": {"a": 6.928, "b": 7.636, "c": 8.72, "alpha": 76.22, "beta": 75.24, "gamma": 67.68}, "sites": [["K", "2i", 0.1132, 0.2089, 0.1038], ["K", "2i", 0.3551, 0.5325, 0.3137], ["Sn", "2i", 0.3488, 0.0628, 0.689], ["Se", "2i", 0.153, 0.4047, 0.7145], ["Se", "2i", 0.2687, 0.9554, 0.4545], ["Se", "2i", 0.3598, 0.8077, 0.9273]]}}, "notes_on_the_results": {"notes": ["Through its 4 Se, Sn shares an edge with 1 Sn. That count leaves out K.", "The crystal lies 8 meV per atom above another structure of this formula, one built by analogy with a form of K₂SnTe₃, in space group Cmce. That structure has a formation energy of −1.053 eV per atom and 29.3 Å³ per atom, and is listed with 24 atoms in its primitive cell. On its own mesh of k-points, that structure's gap is 1.9 eV in r²SCAN+rVV10.", "The relaxed crystal is itself among the listed phases, one from the Materials Project, and the Materials Project or the COD lists a sample in its space group.", "No moments survive from a start with parallel spins.", "The band gap is direct, at Γ."]}, "run_times": {"relaxation_and_ground_state": ["r²SCAN+rVV10 single point, 2 runs (12 atoms): 11 s (36 k-points, spin-polarised) and 14 s (120 k-points) on 16 vCPUs (AMD EPYC).", "r²SCAN+rVV10 single point (12 atoms, 18 k-points): 10 s on 4 vCPUs (AMD EPYC).", "r²SCAN+rVV10 relaxation (12 atoms, 36 k-points, 6 steps): 17 s on 16 vCPUs (AMD EPYC).", "r²SCAN+rVV10 single point with band energies, 2 runs (12 atoms, 36 k-points): 9 s (bands at 8 k-points) and 17 s (bands at 104 k-points) on 16 vCPUs (AMD EPYC).", "r²SCAN+rVV10+SOC single point with band energies (12 atoms, 18 k-points, bands at 13 k-points): 17 s on 16 vCPUs (AMD EPYC).", "Together these used 23 vCPU-minutes."]}}